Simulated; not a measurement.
{"formula": "Sr3MgRh2O9", "space_group": "P-3m1", "property": "Bader charges", "method": {"name": "r²SCAN, with Bader's analysis of the density", "program": "our DFT code", "known_error": "In our tests on over 100 crystals, our DFT code's and VASP's mean charges of an element differed by 0.01 e in the median, and by about 0.3 e at most, in perchlorates, where our DFT code's match a calculation with all the electrons."}, "notes": ["Sites are numbered by element in the order of the structure's list, and are given only where an element's atoms differ by 0.05 e or more.", "A Bader charge is not an oxidation state: in a salt it's usually smaller, and in an alloy it also counts how the atoms share the space.", "Our own script averages the atoms' charges, and gives any maximum of the density on a bond between two like atoms of a non-metal or metalloid to those atoms.", "Electrons between the atoms, as in an electride, count as an atom's unless the density has a maximum there.", "The remaining notes are on the crystal's structure and ground state.", "Without a U, r²SCAN can turn an insulating oxide or halide with moments into a metal.", "r²SCAN can give a metal moments that are too large, or that the real one lacks, and can choose the wrong order."], "caution": "The crystal's structure or ground state is in some doubt; see the notes after the results.", "values": {"mean_charges_e": {"Sr": 1.64, "Mg": 1.77, "Rh": 1.84, "O": -1.15}, "charges_of_unlike_sites_e": {"O1": -1.1, "O2": -1.18}, "mean_basin_volumes_Å3": {"Sr": 15.8, "Mg": 4.3, "Rh": 9.7, "O": 12.3}}, "structure": {"cell": {"a": 5.553, "c": 6.814}, "sites": [["Sr", "1a", 0, 0, 0], ["Sr", "2d", "1/3", "2/3", 0.3388], ["Mg", "1b", 0, 0, 0.5], ["Rh", "2d", "1/3", "2/3", 0.831], ["O", "3e", 0.5, 0, 0], ["O", "6i", 0.1709, 0.8291, 0.6723]], "relaxed_in": "r²SCAN", "starting_structure": "a calculated one from the Alexandria database"}, "ground_state": {"method": "r²SCAN", "program": "our DFT code", "energy_above_hull_meV_per_atom": 0, "magnetic_order": "antiferromagnetic"}, "notes_on_the_results": {"notes": ["The remaining notes are on the crystal's structure and ground state.", "The Rh ions lie on a symmetry axis and, by a rough count from the net moment, may have their d level partly filled. Uniform strains that split it led to no clearly lower state, but no run started from a Jahn–Teller distortion that alternates from ion to ion. So r²SCAN could have missed a gap that needs such a distortion, or an order of the orbitals or charges.", "The ground state leaves out spin–orbit coupling, which is strong on Rh, and can change or remove the moments, and with them the order and any gap."]}, "run_times": {"this_property": ["Our DFT code, r²SCAN single point with Bader charges (30 atoms, 576 k-points, spin-polarised): 49 s on 16 vCPUs (AMD EPYC)."]}}